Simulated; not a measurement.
{"formula": "V3Cr2Fe", "space_group": "P4/mmm", "property": "optical response and colour of a metal", "method": {"name": "r²SCAN", "program": "dft", "known_error": "In our tests on 21 metals, its reflectance near 633 nm missed the measured one by 4 percentage points in the median, but by 19 to 28 in copper, TiN and AuAl₂, and in an earlier test by 38 in VN."}, "notes": ["The spectrum is that of independent particles, without local fields or spin–orbit coupling. The free electrons' damping isn't calculated, but taken as 0.1 eV. The transitions between bands are smeared by 0.1 eV, and their lifetimes, which would smooth peaks and dips, are left out.", "A reflectance is a flat surface's at normal incidence, and the colour is that of its mirror reflection in daylight. They and ε are means over polarisations. The film is free-standing and has that mean ε, and the sunlight is AM1.5G. The sphere is far smaller than the wavelength, and a value for a range is a mean over photon energy. The dip is the lowest clear local minimum from 390 to 750 nm, and its place is only rough.", "These are the figures of the magnetic order that is given, and can change much with that order. The plasma energy and colour can be far off if the moments are false.", "The lowest plasmon is taken as the first energy at which ε₁ rises through zero with an ε₂ under 2, or under 5 if that zero is sharp. The strongest peak of energy loss can lie far higher. Over 8 eV ε₁ often grazes zero, so the plasmon can be many eV wide, and another zero could have counted. Its energy hasn't been tested against measurement.", "The remaining notes are on the crystal's structure and ground state.", "r²SCAN can give a metal moments that are too large, or that the real one lacks, and can choose the wrong order."], "structure": {"cell": {"a": 2.948, "c": 8.744}, "sites": [["V", "1a", 0, 0, 0], ["V", "2g", 0, 0, 0.3338], ["Cr", "2h", 0.5, 0.5, 0.1693], ["Fe", "1d", 0.5, 0.5, 0.5]], "relaxed_in": "r²SCAN", "starting_structure": "a calculated one from the Alexandria database"}, "values": {"unscreened_plasma_energy_of_free_electrons_eV": 4.63, "least_unscreened_plasma_energy_over_polarisations_eV": 4.4, "polarisation_of_plasmon_and_onset": "none, as they are those of the mean ε", "lowest_plasmon_eV": 10.48, "interband_onset_eV": null, "reflectance_percent": {"450 nm": 58, "550 nm": 53, "633 nm": 53, "650 nm": 53}, "permittivity_at_633_nm": {"ε1": 9.4, "ε2": 25}, "dip_in_reflectance": {"wavelength_nm": 570, "reflectance_percent": 52}, "interband_ε2": {"0.5 eV": 40, "0.75 eV": 37, "1 eV": 35, "1.25 eV": 29, "1.5 eV": 26, "2 eV": 25, "3 eV": 29, "5 eV": 9.7}, "colour_CIELAB": {"L*": 78, "a*": 1, "b*": -4, "C*": 4}, "sunlight_absorbed_by_an_opaque_piece_percent": 42, "daylight_through_a_10_nm_film_percent": 16, "width_of_hyperbolic_range_eV": 0.0, "absorption_of_a_small_sphere_in_water_um2_per_um3": {"400 to 700 nm": 8.0, "700 to 1350 nm": 4.4}, "mean_interband_ε2_from_800_to_2500_nm": 33}, "ground_state": {"method": "r²SCAN", "program": "dft", "energy_above_hull_meV_per_atom": 0, "magnetic_order": "ferrimagnetic"}, "notes_on_the_results": {"notes": ["The free electrons' plasma energy is 4.63 eV (4.7 across c and 4.4 along c). The mean ε₁ first rises through zero at 0.94 eV, but with an ε₂ of 39 that is too damped to count as a plasmon. The lowest zero that is sharp, or has little loss, is the plasmon at 10.48 eV.", "Up to 8 eV, the mean ε₂ of the transitions between bands has local peaks of 30 at 2.8 eV and 4.1 at 7.3 eV. It is already over 1 at 0.3 eV, the lowest energy that is looked at, so no onset is given. A clear window, in which it stays under 1 just above the plasmon, is looked for only where the plasmon lies under 5 eV.", "At 633 nm, depending on the polarisation, it reflects 54% across c and 51% along c, a contrast of 3 points.", "The absorption of a small sphere of it in water has no strong, clear peak between 0.5 and 5 eV, but rises to 37 μm² per μm³ by 5 eV. The sphere's plasmon needs ε₁ near −3.5 and a small ε₂.", "From 0.92 eV to 1.10 eV, ε₁ is negative for one polarisation and positive for another. But to count as hyperbolic it has to be larger in size than ε₂ in both, and no such range is 0.05 eV wide. Within that stretch it comes nearest at 1.00 eV, where ε is 1.7 + 35i across c and −1.7 + 41i along c."]}, "run_times": {"this_property": ["r²SCAN single point with independent-particle optics (6 atoms, 1,152 k-points, 98 bands, k·p interpolation between the k-points, spin-polarised): 2.2 min on 4 vCPUs (AMD EPYC)."]}}